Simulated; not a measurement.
{"material": "amorphous Ho₀.₈Ta₀.₂O₁.₇ on Si", "family": "amorphous insulators on silicon, germanium and other cubic channels", "design": {"channel": "Si", "host": "Ho", "guest": "Ta", "share": 0.2, "nitrogen": 0}, "what": "one periodic stack of amorphous Ho₀.₈Ta₀.₂O₁.₇ and Si(001), with two interfaces", "formula": "Ho32Ta8O84Si88", "method": "A stack is periodic, with two abrupt interfaces on Si(001), and has no native oxide, interlayer, hydrogen or fixed charge. The insulator has just enough extra anions to take the electrons of the faces' cut bonds. The insulator was melted and quenched between the faces by the learned potential PET-MAD, with every mass set to 25 u, under restraints that keep the channel whole, its back bonds free of anions, the anions apart and the film unpolarised. Then r²SCAN relaxed it for up to about eight steps at one k-point, with the channel's inner planes held, and lined up the two sides by the potentials at their atoms. The insulator's edges are medians over 6 cells of the glass alone, which PET-MAD quenched and r²SCAN relaxed. They are from PBE0 with 1/ε∞ of exact exchange, in one snapshot of PET-MAD's zero-point and 300 K vibrations. The channel's edges are HSE06's at r²SCAN's lattice, with the valence edge raised as spin–orbit coupling raises r²SCAN's. The code is our DFT code, but for the channel's lattice and spin–orbit shift and the glass's ε∞, which are VASP's.", "check_against_measurements": {"summary": "This method failed its check, against internal photoemission from one group on 12 channels and photoemission from seven groups on silicon. Between channels, a change in the insulator's conduction edge over the channel's valence edge was 0.68 eV off (root mean square), where 0.5 was allowed and predicting no change gives 0.70. A change of insulator was 0.69 eV off for electrons, against 0.64, and 0.87 for holes, against 0.92. Without silica, both were about twice as far off as predicting no change. Against internal photoemission, the conduction edges of insulators other than silica lay 0.5 eV too low on silicon, on average, and 0.5 eV too high on germanium. Barriers for holes were 0.7 eV too high on average, and Al₂O₃'s and HfO₂'s on silicon 0.9 to 2.3 eV too high. Nine of the alloy channels weren't compared, SiGe among them. The channel's gap, which the barrier for electrons subtracts, is unchecked, as are the density, the permittivity and the bonds.", "properties": {}}, "known_limit": "Where our DFT code holds a lanthanide's 4f shell in the core, it uses pslibrary's PAW files with an added f projector. That projector was set by agreement with VASP, so a repeat in VASP isn't wholly independent.", "caveats": ["The potential feels no long-range field, and it sets where the ions near the interface end up, and so the interface's dipole. Melting eight pairs again in r²SCAN moved their mean barriers by up to 0.7 eV, and the standard errors leave that out.", "A stack has a gap if r²SCAN gives it over 0.3 eV at its one k-point. The others are averaged in, and the mean is unsound if they are the majority.", "The learned potential treated Ho as Y. DFT has Ho with its 4f shell in the core, so the edges leave out any 4f levels.", "By our own rule, a cell is partly crystallised if its cations' strongest Bragg peak is over half a perfect crystal's. Glassy ones have 0.15 to 0.4 of it, and some lie between.", "The hybrid's gaps of these glasses can miss those of real films by about 2 eV either way. Silica's is 9.9 eV against a measured 8.9 (Afanas'ev and Stesmans, 2000)."], "this_stack": {"electron_barrier_ev": 1.288, "hole_barrier_ev": 3.457, "r2scan_gap_at_one_k_point_ev": 1.03}, "mean_of_all_stacks": {"electron_barrier_ev": 1.633, "hole_barrier_ev": 3.113, "percent_with_a_gap": 90.0}, "partly_crystallised": false, "strongest_bragg_peak_of_the_cations": 0.308, "mean_atom_of_the_channel_faces": {"bonds_to_insulator_anions": 2.0, "bonds_to_insulator_cations": 0.0, "bonds_along_the_face": 0.0, "share_with_under_four_bonds": 0.0}, "largest_force_left_ev_angstrom": 0.097, "quench_ps": 13.8, "structure_from_learned_potential": {"lattice_angstrom": [[10.88, 0.0, 0.0], [0.0, 10.88, 0.0], [0.0, 0.0, 30.992]], "sites_fractional": [["Si", 0.989, 0.9805, 0.4381], ["Si", 0.2754, 0.2769, 0.4379], ["Si", 0.0107, 0.5264, 0.4403], ["Si", 0.2279, 0.7257, 0.4372], ["Si", 0.5235, 0.022, 0.4486], ["Si", 0.734, 0.2289, 0.4416], ["Si", 0.4982, 0.4762, 0.4419], ["Si", 0.7677, 0.7723, 0.4464], ["Si", 0.1234, 0.3804, 0.397], ["Si", 0.3797, 0.1225, 0.3991], ["Si", 0.1241, 0.8689, 0.3935], ["Si", 0.3796, 0.6186, 0.3978], ["Si", 0.6279, 0.3671, 0.395], ["Si", 0.8765, 0.1243, 0.3969], ["Si", 0.6217, 0.8754, 0.4016], ["Si", 0.8682, 0.6302, 0.3972], ["Si", 0.0007, 0.2508, 0.3528], ["Si", 0.2517, 0.0007, 0.3529], ["Si", 0.9952, 0.7484, 0.3505], ["Si", 0.2516, 0.5004, 0.3517], ["Si", 0.4988, 0.2467, 0.3514], ["Si", 0.7481, 0.9979, 0.3534], ["Si", 0.5004, 0.7503, 0.3542], ["Si", 0.7488, 0.4997, 0.3524], ["Si", 0.125, 0.125, 0.3072], ["Si", 0.375, 0.375, 0.3072], ["Si", 0.125, 0.625, 0.3072], ["Si", 0.375, 0.875, 0.3072], ["Si", 0.625, 0.125, 0.3072], ["Si", 0.875, 0.375, 0.3072], ["Si", 0.625, 0.625, 0.3072], ["Si", 0.875, 0.875, 0.3072], ["Si", 0.0, 0.0, 0.2633], ["Si", 0.25, 0.25, 0.2633], ["Si", 0.0, 0.5, 0.2633], ["Si", 0.25, 0.75, 0.2633], ["Si", 0.5, 0.0, 0.2633], ["Si", 0.75, 0.25, 0.2633], ["Si", 0.5, 0.5, 0.2633], ["Si", 0.75, 0.75, 0.2633], ["Si", 0.125, 0.375, 0.2194], ["Si", 0.375, 0.125, 0.2194], ["Si", 0.125, 0.875, 0.2194], ["Si", 0.375, 0.625, 0.2194], ["Si", 0.625, 0.375, 0.2194], ["Si", 0.875, 0.125, 0.2194], ["Si", 0.625, 0.875, 0.2194], ["Si", 0.875, 0.625, 0.2194], ["Si", 0.0, 0.25, 0.1755], ["Si", 0.25, 0.0, 0.1755], ["Si", 0.0, 0.75, 0.1755], ["Si", 0.25, 0.5, 0.1755], ["Si", 0.5, 0.25, 0.1755], ["Si", 0.75, 0.0, 0.1755], ["Si", 0.5, 0.75, 0.1755], ["Si", 0.75, 0.5, 0.1755], ["Si", 0.125, 0.125, 0.1316], ["Si", 0.375, 0.375, 0.1316], ["Si", 0.125, 0.625, 0.1316], ["Si", 0.375, 0.875, 0.1316], ["Si", 0.625, 0.125, 0.1316], ["Si", 0.875, 0.375, 0.1316], ["Si", 0.625, 0.625, 0.1316], ["Si", 0.875, 0.875, 0.1316], ["Si", 0.9953, 0.9997, 0.088], ["Si", 0.2547, 0.2499, 0.0888], ["Si", 0.9977, 0.5007, 0.0894], ["Si", 0.251, 0.7533, 0.0885], ["Si", 0.5014, 0.9978, 0.0857], ["Si", 0.7505, 0.2506, 0.0866], ["Si", 0.501, 0.4972, 0.0855], ["Si", 0.7475, 0.7562, 0.0868], ["Si", 0.1259, 0.3755, 0.0484], ["Si", 0.3777, 0.1285, 0.043], ["Si", 0.1265, 0.8806, 0.0455], ["Si", 0.3732, 0.6299, 0.0441], ["Si", 0.6319, 0.3734, 0.0393], ["Si", 0.8733, 0.123, 0.0427], ["Si", 0.627, 0.8779, 0.0382], ["Si", 0.8795, 0.6316, 0.046], ["Si", 0.0198, 0.2371, 0.0046], ["Si", 0.2255, 0.0273, 0.0023], ["Si", 0.0256, 0.7353, 0.0024], ["Si", 0.2264, 0.519, 0.0051], ["Si", 0.524, 0.225, 0.9968], ["Si", 0.7403, 0.0216, 0.9922], ["Si", 0.5153, 0.7274, 0.9973], ["Si", 0.746, 0.526, 0.9999], ["O", 0.1666, 0.1541, 0.6044], ["O", 0.9289, 0.0964, 0.5615], ["O", 0.8536, 0.5712, 0.5679], ["Ho", 0.0539, 0.2146, 0.9052], ["O", 0.0769, 0.4244, 0.8873], ["Ho", 0.5161, 0.4611, 0.8147], ["O", 0.6355, 0.581, 0.8521], ["O", 0.7806, 0.2901, 0.4852], ["O", 0.1136, 0.6132, 0.9872], ["O", 0.5925, 0.3053, 0.7831], ["Ho", 0.7481, 0.4527, 0.5218], ["O", 0.3082, 0.6959, 0.7772], ["O", 0.9821, 0.7778, 0.955], ["O", 0.9329, 0.6273, 0.6786], ["O", 0.7395, 0.7436, 0.4976], ["Ho", 0.5408, 0.1369, 0.6664], ["O", 0.6886, 0.1449, 0.7168], ["O", 0.2161, 0.7874, 0.6239], ["O", 0.3323, 0.3892, 0.7738], ["O", 0.4291, 0.0058, 0.8779], ["O", 0.0814, 0.5462, 0.6181], ["O", 0.2582, 0.9885, 0.5483], ["O", 0.9542, 0.3098, 0.6402], ["Ho", 0.7349, 0.0116, 0.7684], ["O", 0.7985, 0.9873, 0.9455], ["O", 0.0843, 0.9923, 0.8834], ["O", 0.2865, 0.9367, 0.6934], ["Ta", 0.2413, 0.6459, 0.833], ["Ho", 0.3306, 0.3917, 0.5302], ["Ta", 0.2493, 0.2655, 0.7307], ["Ho", 0.6376, 0.7006, 0.7081], ["Ta", 0.0916, 0.6894, 0.653], ["O", 0.6331, 0.123, 0.4545], ["Ho", 0.1705, 0.3432, 0.6245], ["O", 0.7103, 0.1012, 0.6235], ["Ho", 0.7725, 0.7193, 0.8215], ["O", 0.2331, 0.2346, 0.8802], ["O", 0.7772, 0.33, 0.5836], ["Ho", 0.8488, 0.4906, 0.6309], ["Ta", 0.522, 0.8888, 0.8372], ["O", 0.9432, 0.4915, 0.4857], ["O", 0.2581, 0.5748, 0.537], ["O", 0.2896, 0.7994, 0.4757], ["O", 0.1484, 0.8833, 0.7694], ["O", 0.1617, 0.6488, 0.7061], ["Ho", 0.3535, 0.5574, 0.7236], ["Ho", 0.1377, 0.0107, 0.648], ["Ho", 0.6592, 0.6602, 0.9145], ["Ho", 0.9938, 0.5219, 0.7392], ["O", 0.4195, 0.1949, 0.5494], ["Ho", 0.9919, 0.5707, 0.9197], ["O", 0.6221, 0.799, 0.6455], ["O", 0.2626, 0.3981, 0.6895], ["O", 0.6284, 0.6219, 0.9915], ["Ho", 0.9626, 0.8328, 0.7383], ["O", 0.0599, 0.7619, 0.5459], ["O", 0.5646, 0.5008, 0.4878], ["Ho", 0.0593, 0.0448, 0.8102], ["O", 0.771, 0.8647, 0.7178], ["O", 0.4587, 0.8225, 0.5694], ["O", 0.38, 0.7829, 0.8502], ["Ho", 0.7968, 0.9178, 0.6467], ["O", 0.1178, 0.5569, 0.8042], ["O", 0.4408, 0.7691, 0.7155], ["Ho", 0.0536, 0.5553, 0.5423], ["O", 0.2298, 0.2371, 0.4852], ["O", 0.6204, 0.8269, 0.7896], ["O", 0.6053, 0.0559, 0.8268], ["Ho", 0.5617, 0.1381, 0.8972], ["Ho", 0.6557, 0.3702, 0.7217], ["Ho", 0.9134, 0.886, 0.8977], ["O", 0.1513, 0.7195, 0.8783], ["O", 0.4883, 0.7494, 0.9471], ["Ho", 0.646, 0.738, 0.5649], ["O", 0.8808, 0.901, 0.8229], ["Ta", 0.421, 0.0297, 0.555], ["O", 0.9662, 0.3018, 0.9623], ["O", 0.2282, 0.1699, 0.7873], ["O", 0.0074, 0.8479, 0.6662], ["Ho", 0.9452, 0.2122, 0.7098], ["O", 0.8553, 0.6925, 0.8863], ["O", 0.8511, 0.3907, 0.7206], ["O", 0.8839, 0.6653, 0.768], ["O", 0.5978, 0.5384, 0.5789], ["O", 0.1457, 0.1686, 0.6938], ["O", 0.4905, 0.9865, 0.4988], ["O", 0.9331, 0.0466, 0.7531], ["O", 0.3802, 0.3819, 0.4553], ["Ta", 0.8543, 0.1866, 0.6053], ["O", 0.4296, 0.6015, 0.6562], ["Ho", 0.4446, 0.1742, 0.7971], ["O", 0.3349, 0.5154, 0.8545], ["Ho", 0.1212, 0.1514, 0.5351], ["O", 0.4423, 0.0209, 0.6188], ["O", 0.8811, 0.8762, 0.4547], ["Ho", 0.9191, 0.884, 0.5284], ["O", 0.0357, 0.0193, 0.4861], ["O", 0.4047, 0.1829, 0.723], ["O", 0.1203, 0.6261, 0.4554], ["O", 0.137, 0.3569, 0.5546], ["O", 0.6718, 0.5298, 0.6662], ["Ho", 0.2635, 0.8961, 0.8986], ["Ho", 0.1455, 0.3494, 0.8222], ["O", 0.3728, 0.4036, 0.6016], ["Ta", 0.3145, 0.8637, 0.7475], ["O", 0.9325, 0.0778, 0.6528], ["Ho", 0.265, 0.7702, 0.5425], ["O", 0.2819, 0.9549, 0.9623], ["O", 0.5515, 0.5419, 0.748], ["O", 0.5485, 0.3292, 0.6601], ["O", 0.4871, 0.287, 0.8611], ["O", 0.1227, 0.1326, 0.9849], ["O", 0.6275, 0.1206, 0.9784], ["O", 0.4732, 0.2607, 0.9492], ["O", 0.4084, 0.9625, 0.7839], ["O", 0.7944, 0.8581, 0.5811], ["Ho", 0.3435, 0.368, 0.907], ["O", 0.6437, 0.8377, 0.8762], ["Ho", 0.4178, 0.8222, 0.6426], ["Ta", 0.5134, 0.4766, 0.6269], ["O", 0.0809, 0.3373, 0.7514], ["O", 0.8009, 0.5242, 0.9509], ["O", 0.2858, 0.4569, 0.9641], ["O", 0.9986, 0.2127, 0.8384]]}, "structure_after_r2scan": {"lattice_angstrom": [[10.88, 0.0, 0.0], [0.0, 10.88, 0.0], [0.0, 0.0, 30.992]], "sites_fractional": [["Si", 0.9905, 0.9791, 0.4375], ["Si", 0.2746, 0.2783, 0.437], ["Si", 0.0107, 0.526, 0.4392], ["Si", 0.2294, 0.7242, 0.4361], ["Si", 0.5242, 0.0229, 0.4467], ["Si", 0.7346, 0.2293, 0.4394], ["Si", 0.4997, 0.4742, 0.4404], ["Si", 0.7686, 0.7725, 0.4457], ["Si", 0.1232, 0.3804, 0.3964], ["Si", 0.3783, 0.1227, 0.3991], ["Si", 0.1262, 0.869, 0.3934], ["Si", 0.3817, 0.6181, 0.3977], ["Si", 0.628, 0.3663, 0.3936], ["Si", 0.8789, 0.1238, 0.3966], ["Si", 0.6219, 0.8749, 0.4013], ["Si", 0.8673, 0.6294, 0.397], ["Si", 0.0013, 0.2506, 0.3522], ["Si", 0.2517, 0.0008, 0.3524], ["Si", 0.9956, 0.7488, 0.3506], ["Si", 0.2523, 0.5007, 0.3515], ["Si", 0.498, 0.2458, 0.3509], ["Si", 0.7491, 0.9978, 0.3532], ["Si", 0.5007, 0.75, 0.3536], ["Si", 0.7489, 0.4998, 0.3517], ["Si", 0.125, 0.125, 0.3072], ["Si", 0.375, 0.375, 0.3072], ["Si", 0.125, 0.625, 0.3072], ["Si", 0.375, 0.875, 0.3072], ["Si", 0.625, 0.125, 0.3072], ["Si", 0.875, 0.375, 0.3072], ["Si", 0.625, 0.625, 0.3072], ["Si", 0.875, 0.875, 0.3072], ["Si", 0.0, 0.0, 0.2633], ["Si", 0.25, 0.25, 0.2633], ["Si", 0.0, 0.5, 0.2633], ["Si", 0.25, 0.75, 0.2633], ["Si", 0.5, 0.0, 0.2633], ["Si", 0.75, 0.25, 0.2633], ["Si", 0.5, 0.5, 0.2633], ["Si", 0.75, 0.75, 0.2633], ["Si", 0.125, 0.375, 0.2194], ["Si", 0.375, 0.125, 0.2194], ["Si", 0.125, 0.875, 0.2194], ["Si", 0.375, 0.625, 0.2194], ["Si", 0.625, 0.375, 0.2194], ["Si", 0.875, 0.125, 0.2194], ["Si", 0.625, 0.875, 0.2194], ["Si", 0.875, 0.625, 0.2194], ["Si", 0.0, 0.25, 0.1755], ["Si", 0.25, 0.0, 0.1755], ["Si", 0.0, 0.75, 0.1755], ["Si", 0.25, 0.5, 0.1755], ["Si", 0.5, 0.25, 0.1755], ["Si", 0.75, 0.0, 0.1755], ["Si", 0.5, 0.75, 0.1755], ["Si", 0.75, 0.5, 0.1755], ["Si", 0.125, 0.125, 0.1316], ["Si", 0.375, 0.375, 0.1316], ["Si", 0.125, 0.625, 0.1316], ["Si", 0.375, 0.875, 0.1316], ["Si", 0.625, 0.125, 0.1316], ["Si", 0.875, 0.375, 0.1316], ["Si", 0.625, 0.625, 0.1316], ["Si", 0.875, 0.875, 0.1316], ["Si", 0.995, 0.9996, 0.087], ["Si", 0.2551, 0.2496, 0.0882], ["Si", 0.9984, 0.4998, 0.0887], ["Si", 0.2508, 0.7534, 0.0875], ["Si", 0.5016, 0.9976, 0.085], ["Si", 0.7508, 0.2494, 0.0859], ["Si", 0.4994, 0.4979, 0.0849], ["Si", 0.7476, 0.7552, 0.0862], ["Si", 0.1269, 0.3749, 0.047], ["Si", 0.3763, 0.1264, 0.0413], ["Si", 0.125, 0.8793, 0.0436], ["Si", 0.3716, 0.6295, 0.0419], ["Si", 0.6287, 0.3711, 0.0385], ["Si", 0.8739, 0.124, 0.0404], ["Si", 0.6275, 0.8771, 0.0367], ["Si", 0.8776, 0.629, 0.0447], ["Si", 0.0201, 0.2404, 0.0021], ["Si", 0.2225, 0.0278, 0.9998], ["Si", 0.024, 0.7313, 0.0007], ["Si", 0.2255, 0.5168, 0.0025], ["Si", 0.5247, 0.2206, 0.9952], ["Si", 0.7421, 0.0189, 0.9899], ["Si", 0.5142, 0.7287, 0.9954], ["Si", 0.74, 0.524, 0.9993], ["O", 0.1672, 0.1455, 0.6044], ["O", 0.9332, 0.0902, 0.5612], ["O", 0.852, 0.5672, 0.5677], ["Ho", 0.0519, 0.2166, 0.9024], ["O", 0.0504, 0.4206, 0.881], ["Ho", 0.5146, 0.4573, 0.8121], ["O", 0.6328, 0.576, 0.8503], ["O", 0.7819, 0.2911, 0.483], ["O", 0.1093, 0.608, 0.9845], ["O", 0.5909, 0.3025, 0.7808], ["Ho", 0.7497, 0.4497, 0.5204], ["O", 0.3096, 0.6928, 0.7741], ["O", 0.9805, 0.7725, 0.9527], ["O", 0.9318, 0.6192, 0.6766], ["O", 0.7428, 0.7458, 0.4977], ["Ho", 0.5417, 0.1311, 0.666], ["O", 0.6869, 0.1384, 0.7158], ["O", 0.2162, 0.7807, 0.6228], ["O", 0.3335, 0.3894, 0.7717], ["O", 0.428, 0.0053, 0.8747], ["O", 0.0805, 0.5387, 0.6169], ["O", 0.2581, 0.9789, 0.5468], ["O", 0.9576, 0.3046, 0.6397], ["Ho", 0.7368, 0.0057, 0.7668], ["O", 0.8004, 0.9836, 0.9426], ["O", 0.0854, 0.9898, 0.8798], ["O", 0.2942, 0.9339, 0.6906], ["Ta", 0.2419, 0.6449, 0.8305], ["Ho", 0.3262, 0.385, 0.5298], ["Ta", 0.2519, 0.2636, 0.7302], ["Ho", 0.6385, 0.6949, 0.7059], ["Ta", 0.09, 0.6836, 0.6517], ["O", 0.6325, 0.1248, 0.4527], ["Ho", 0.1714, 0.3351, 0.6239], ["O", 0.714, 0.0964, 0.6229], ["Ho", 0.7725, 0.7129, 0.8207], ["O", 0.2291, 0.248, 0.8785], ["O", 0.7832, 0.3239, 0.5817], ["Ho", 0.8501, 0.4831, 0.6298], ["Ta", 0.5248, 0.8859, 0.8354], ["O", 0.9443, 0.492, 0.4851], ["O", 0.2545, 0.5673, 0.5349], ["O", 0.2894, 0.7941, 0.476], ["O", 0.151, 0.8826, 0.7655], ["O", 0.1623, 0.64, 0.7038], ["Ho", 0.3543, 0.5537, 0.7217], ["Ho", 0.1367, 0.0062, 0.6496], ["Ho", 0.6559, 0.657, 0.9127], ["Ho", 0.9921, 0.5185, 0.7372], ["O", 0.4066, 0.1868, 0.5475], ["Ho", 0.9763, 0.5525, 0.9221], ["O", 0.6245, 0.791, 0.6429], ["O", 0.265, 0.3938, 0.6878], ["O", 0.6253, 0.6212, 0.9884], ["Ho", 0.9597, 0.8299, 0.7396], ["O", 0.0596, 0.7534, 0.5446], ["O", 0.5727, 0.5001, 0.4852], ["Ho", 0.0624, 0.0412, 0.8087], ["O", 0.7703, 0.8604, 0.7162], ["O", 0.4587, 0.8143, 0.568], ["O", 0.3826, 0.781, 0.8467], ["Ho", 0.7992, 0.9141, 0.6462], ["O", 0.12, 0.5557, 0.8008], ["O", 0.4446, 0.7643, 0.7128], ["Ho", 0.0527, 0.5483, 0.5426], ["O", 0.2243, 0.2397, 0.4841], ["O", 0.6227, 0.8227, 0.788], ["O", 0.6071, 0.0524, 0.8247], ["Ho", 0.5609, 0.1344, 0.8961], ["Ho", 0.6557, 0.3648, 0.7198], ["Ho", 0.9179, 0.8775, 0.8969], ["O", 0.1532, 0.7252, 0.8738], ["O", 0.4884, 0.7505, 0.9445], ["Ho", 0.6496, 0.7334, 0.5654], ["O", 0.8845, 0.8902, 0.818], ["Ta", 0.4202, 0.022, 0.5537], ["O", 0.9714, 0.3106, 0.9594], ["O", 0.2309, 0.1693, 0.7867], ["O", 0.0064, 0.8422, 0.6666], ["Ho", 0.9491, 0.2092, 0.7095], ["O", 0.853, 0.6859, 0.8854], ["O", 0.8505, 0.3853, 0.7187], ["O", 0.8799, 0.6592, 0.7658], ["O", 0.5961, 0.533, 0.577], ["O", 0.1475, 0.1652, 0.6931], ["O", 0.4925, 0.9848, 0.4972], ["O", 0.9337, 0.0431, 0.7518], ["O", 0.3813, 0.3813, 0.455], ["Ta", 0.8588, 0.1808, 0.6049], ["O", 0.4306, 0.5963, 0.6543], ["Ho", 0.4476, 0.1705, 0.796], ["O", 0.3325, 0.5116, 0.8522], ["Ho", 0.1268, 0.1429, 0.5348], ["O", 0.4488, 0.0144, 0.617], ["O", 0.8829, 0.8751, 0.4535], ["Ho", 0.9204, 0.8768, 0.5274], ["O", 0.0371, 0.0154, 0.486], ["O", 0.4067, 0.1811, 0.7215], ["O", 0.1202, 0.6258, 0.4529], ["O", 0.1373, 0.3496, 0.5548], ["O", 0.6725, 0.524, 0.6639], ["Ho", 0.264, 0.8947, 0.8961], ["Ho", 0.142, 0.3505, 0.8209], ["O", 0.3734, 0.3971, 0.6003], ["Ta", 0.3182, 0.8601, 0.7451], ["O", 0.935, 0.0729, 0.6529], ["Ho", 0.2639, 0.7618, 0.5419], ["O", 0.2772, 0.9584, 0.9586], ["O", 0.5513, 0.5359, 0.7452], ["O", 0.5529, 0.3218, 0.6578], ["O", 0.4886, 0.282, 0.8586], ["O", 0.1209, 0.1346, 0.9816], ["O", 0.6281, 0.1171, 0.9751], ["O", 0.4737, 0.2564, 0.9468], ["O", 0.4125, 0.9602, 0.7807], ["O", 0.8006, 0.851, 0.5812], ["Ho", 0.3521, 0.3684, 0.9053], ["O", 0.6457, 0.8319, 0.8738], ["Ho", 0.4188, 0.8177, 0.6406], ["Ta", 0.5144, 0.4711, 0.6254], ["O", 0.0809, 0.3353, 0.7495], ["O", 0.7902, 0.5156, 0.9492], ["O", 0.2798, 0.4588, 0.9593], ["O", 0.0006, 0.208, 0.835]]}, "definitions": "The barrier for holes is the channel's valence edge less the insulator's, and that for electrons is the insulator's conduction edge less the channel's. By our own rule, the glass's valence edge passes over one filled level for every 20 anions, which in oxides usually puts it 0.2 to 0.7 eV under the highest, and with nitrogen can put it further. Its conduction edge passes over up to as many empty levels that are spread over fewer than ten atoms.", "run_times": ["r²SCAN and HSE06 on the channel's crystal in our DFT code (8 atoms): 26 s on 16 vCPUs (Intel Xeon).", "melt, quench and vibrations of the glass with PET-MAD, 6 runs (97 atoms): 1,754 to 2,064 s each on 4 vCPUs (AMD EPYC).", "r²SCAN relaxation of the glass in our DFT code, 6 runs (97 atoms): 87 to 272 s each on 16 vCPUs (AMD EPYC).", "levels of the glass in our DFT code, once with HSE06 and twice with dielectric-dependent PBE0, 6 runs (97 atoms): 202 to 281 s each on 16 vCPUs (AMD EPYC).", "melt and quench of the insulator on the channel with PET-MAD, 10 runs (212 atoms): 941 to 1,271 s each on 16 vCPUs (AMD EPYC).", "r²SCAN relaxation of the stack in our DFT code, 10 runs (212 atoms): 132 to 377 s each on 16 vCPUs (AMD EPYC, Intel Xeon)."]}